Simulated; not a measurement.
{"formula": "V3Ni", "space_group": "Pm-3n", "property": "dilute substitutional solute", "of": {"solute": "Au"}, "method": {"name": "r²SCAN supercell, relaxed in a fixed cell and corrected for its strain", "program": "dft", "known_error": "In pure non-magnetic metals, plain r²SCAN missed 22 measured heats of solution by 0.13 eV on average and up to 0.5, 32 changes of volume by 0.6 Å³ and up to 3.8, with transition metals' the worst, and 18 bindings with a vacancy by 0.07 eV and up to 0.2, and all three heats at saturation were 0.3 to 0.7 eV too high; no compound was checked; no magnet was checked in this functional."}, "notes": ["One atom of Au took the place of one of Ni or V in an antiferromagnetic supercell of 64 atoms that repeats every 9.3 Å, and the atoms were relaxed in the fixed cell. Each of three unlike sites was calculated."], "caution": "The crystal's structure or ground state is in some doubt; see the notes after the results.", "values": {"replaces": "Ni", "heat_of_solution_from_its_element_eV": -0.16, "chemical_potential_of_the_replaced_atom_for_that_heat_from_its_element_eV": -0.68, "heat_of_solution_at_saturation_eV": 0.32, "change_of_volume_Å3_per_solute_atom": 8.0}, "structure": {"cell": {"a": 4.641}, "sites": [["V", "6c", 0.25, 0, 0.5], ["Ni", "2a", 0, 0, 0]], "relaxed_in": "r²SCAN", "starting_structure": "a calculated one from the Materials Project"}, "ground_state": {"method": "r²SCAN", "program": "dft", "energy_above_hull_meV_per_atom": 0, "magnetic_order": "antiferromagnetic"}, "notes_on_the_results": {"notes": ["Its heat of solution on Ni is −0.16 eV, counted from fcc Au (space group Fm-3m), so dissolving it gives off heat. That is for the growth of the host that favours the solute most, with a chemical potential, counted from the element at 0 K, of −0.68 eV for Ni, in equilibrium with elemental V. The heat would be 0.32 eV on V and 0.37 eV on V, in the growth that favours each. So those differences needn't be site preferences. The Au prefers the site of Ni to that of V by 0.61 eV where the host is grown poorest in Ni, and the site of Ni to that of V by 0.08 eV where it is poorest in V. At saturation the heat on Ni is 0.32 eV, with chemical potentials, counted from the elements at 0 K, of −0.21 eV for Au and −0.40 eV for Ni, in equilibrium with solid V₃Au from the Materials Project. The higher the heat at saturation, the less dissolves.", "With the Au on Ni, relaxing moves the nearest atoms: 12 V by 0.08 Å outwards. The Au stays on the site, and as nearest neighbours has 12 V at 2.67 Å. By the cell's stress and the host's bulk modulus, each atom of Au would swell the crystal by 8.0 Å³, or 64% of a mean atom's volume. For the fixed cell's strain, 0.03 eV has been taken off its energy there. For a large misfit, larger cells changed the heats by up to 0.2 eV in our three tests, and may change them by more. The Au has next to no moment.", "On V the Au would change the volume by +4.0 Å³, and has 10 V at 2.50 to 2.83 Å and 4 Ni at 2.67 Å. On V it would change the volume by +3.6 Å³, and has 10 V at 2.50 to 2.83 Å and 4 Ni at 2.67 Å.", "No site between the atoms was calculated. Each cell was relaxed again after the Au had been pushed 0.3 Å off its place, so that no symmetry could hold it. That gained no more than 0.02 eV. A lower form may still have been missed. Zero-point motion and the entropy of vibrations are left out.", "The remaining notes are on the crystal's structure and ground state.", "DFT often gives a metal weak moments that the real one lacks, so this one's may not be real."]}, "run_times": {"this_property": ["Choice of a supercell: 3 s on 16 vCPUs (AMD EPYC).", "r²SCAN single point, 6 runs (spin-polarised): from 28 s (8 atoms, 2,048 k-points) to 38 min (64 atoms, 256 k-points) on 16 vCPUs (AMD EPYC), summing to 71 min.", "r²SCAN relaxation in a fixed cell, 9 runs (64 atoms, 3×3×3 k-mesh, spin-polarised): from 3.5 min (4 steps) to 18 min (8 steps) on 16 vCPUs (AMD EPYC), summing to 77 min.", "Together these used 39 vCPU-hours.", "Its runs, timed or not, include those on the perfect crystal, but not any shared ones behind its elements' energies and its competing phases."]}}